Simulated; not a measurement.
{"formula": "La2IrSn", "space_group": "Cmcm", "property": "electric field gradients and quadrupole couplings", "method": {"name": "r²SCAN", "program": "dft", "known_error": "These runs use's own PAW data, which differ from the ground state's."}, "notes": ["The gradients are for atoms at rest. Vzz is the tensor's principal value of largest size. A coupling is the size of eQVzz/h, for the isotope's tabulated quadrupole moment Q (Stone, IAEA, INDC(NDS)-0833, 2021).", "Spin–orbit coupling is left out, which can move the gradients at and beside Ir and Sn. In our tests it moved some heavy elements' by next to nothing, and Bi's in Bi₂Se₃ by over half."], "caution": "Some of these results are doubtful; see the notes after them.", "structure": {"cell": {"a": 4.137, "b": 15.094, "c": 7.392}, "sites": [["La", "8f", 0, 0.1408, 0.0002], ["Ir", "4c", 0, 0.3129, 0.25], ["Sn", "4c", 0, 0.4998, 0.25]], "relaxed_in": "r²SCAN", "starting_structure": "a calculated one from the Alexandria database"}, "values": {"sites": {"La": {"Vzz_1e21_V_per_m2": -7.21, "asymmetry": 0.6, "isotope": "139La", "quadrupole_coupling_size_MHz": 35.9, "highest_NQR_line_MHz": 7.41}, "Ir": {"Vzz_1e21_V_per_m2": -56.1, "asymmetry": 0.07, "Vzz_axis": "along b (towards a neighbouring Sn)", "isotope": "191Ir", "quadrupole_coupling_size_MHz": 1106, "highest_NQR_line_MHz": 553}, "Sn": {"Vzz_1e21_V_per_m2": -15.5, "asymmetry": 0.83}}}, "ground_state": {"method": "r²SCAN", "program": "dft", "energy_above_hull_meV_per_atom": 59, "magnetic_order": "none"}, "notes_on_the_results": {"notes": ["By Löwdin's projections in the DFT code, Ir's d orbitals hold 8.13 electrons, and dxy + dx²−y² − (dxz + dyz)/2 − dz² is +0.02, with z along the axis of Vzz. These counts move charge from anions to cations, so they compare only between sites with like neighbours, and to about 0.03 electron. A positive imbalance makes Vzz more positive, but uneven p orbitals, which aren't counted, often outweigh it.", "The gradient at Ir is less sure than the known error says.", "At La and Sn, a coarser mesh of k-points may change the gradient by up to a quarter, or by 0.04 × 10²¹ V/m² where it is small.", "Where the asymmetry is near 1, Vzz's sign and axis say little."]}, "run_times": {"this_property": ["r²SCAN single point with electric field gradients (8 atoms, 1,764 k-points): 1.9 min on 4 vCPUs (Intel Xeon).", "r²SCAN single point with electric field gradients on a coarser k-mesh as a check (8 atoms, 900 k-points): 2.4 min on 4 vCPUs (Intel Xeon).", "r²SCAN single point (8 atoms, 384 k-points): 34 s on 4 vCPUs (AMD EPYC).", "Together these used 20 vCPU-minutes."]}}